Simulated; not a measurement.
{"formula": "SrZr(PO4)2", "space_group": "P-1", "property": "orbital make-up of the electronic states", "method": {"name": "r²SCAN, with Löwdin's projections of the states", "program": "our DFT code", "known_error": "In our tests on 61 crystals, our DFT code and VASP agreed within 0.05 eV on a centre and 1 point on a share nine times in ten, but another choice of orbitals often changes a share by 10 to 60% of itself, and typically moves a centre by 0.1 eV, or by 0.3 for an early metal's d and 0.7 for a metal's p."}, "notes": ["Our DFT code projects the states on free atoms' orbitals, made orthogonal by Löwdin's method, and our own script averages over energy, so counts and shares are approximate.", "A shell's centre is the mean energy of the middle 80% of its filled states, over all its element's atoms, and its marks are the means around their 10% and 90% points. Its count includes its share of the bonds, so a formally empty shell has one too.", "What a shell has below the lowest energy that is counted, as in the 2s bands of N, O and F, is left out, so its count can be short.", "Energies are from the valence-band top, and states are counted down to −12 eV. A shell may have gaps between its marks, so its centre is a mean and needn't be a level. Weight in a distant band can pull a mark far out, and the centre too.", "The shares of the highest filled and the lowest empty state are means over any states that are degenerate with them. Those within 0.3 eV can differ, since a flatter band nearby can outweigh that state.", "The rest of the states lies in shells that aren't named, such as most elements' outer s, or in no orbital, as between the atoms. Most metals' empty p shells aren't projected on, so their neighbours' counts and shares take in part of that weight.", "The empty d shell of Sr is projected on for the shares, and not for the counts.", "The d shell of Sr is wide enough to take in part of the neighbours' states, so its weight in the filled states can be too high.", "The remaining notes are on the crystal's structure and ground state.", "The gap in r²SCAN is typically 20 to 30% too narrow, by our tests."], "structure": {"cell": {"a": 5.143, "b": 7.753, "c": 7.911, "alpha": 92.6, "beta": 95.97, "gamma": 90.35}, "sites": [["Sr", "2i", 0.1988, 0.0241, 0.2705], ["Zr", "2i", 0.1614, 0.5268, 0.2224], ["P", "2i", 0.2847, 0.2492, 0.872], ["P", "2i", 0.2995, 0.7098, 0.6251], ["O", "2i", 0.0617, 0.6858, 0.7281], ["O", "2i", 0.0878, 0.2574, 0.7091], ["O", "2i", 0.192, 0.4175, 0.9663], ["O", "2i", 0.2387, 0.0872, 0.961], ["O", "2i", 0.2697, 0.5803, 0.4732], ["O", "2i", 0.3105, 0.8971, 0.5778], ["O", "2i", 0.4301, 0.7266, 0.1679], ["O", "2i", 0.4518, 0.3335, 0.2594]], "relaxed_in": "r²SCAN", "starting_structure": "a calculated one from the Materials Project"}, "values": {"filled_shells": {"Zr 4d": {"electrons_per_atom": 1.7, "centre_eV": -3.95, "lower_mark_eV": -7.0, "upper_mark_eV": -1.1}, "P 3p": {"electrons_per_atom": 1.0, "centre_eV": -4.82, "lower_mark_eV": -5.9, "upper_mark_eV": -2.3}, "O 2p": {"electrons_per_atom": 5.0, "centre_eV": -2.57, "lower_mark_eV": -5.9, "upper_mark_eV": -0.4}}, "shares_within_0.3_eV_of_the_valence_band_top_percent": {"O 2p": 97, "Sr 4d": 1, "Zr 4d": 1, "the rest": 2}, "shares_within_0.3_eV_of_the_conduction_band_bottom_percent": {"Zr 4d": 83, "O 2p": 10, "P 3p": 2, "Sr 4d": 1, "the rest": 4}, "shares_of_the_highest_filled_state_percent": {"O 2p": 98, "the rest": 1}, "shares_of_the_lowest_empty_state_percent": {"Zr 4d": 85, "O 2p": 8, "P 3p": 2, "Sr 4d": 1, "the rest": 4}}, "ground_state": {"method": "r²SCAN", "program": "our DFT code", "energy_above_hull_meV_per_atom": 5, "magnetic_order": "none"}, "run_times": {"this_property": ["Our DFT code, r²SCAN single point with density of states, 2 runs (24 atoms, 80 k-points, 539-point k-mesh for the density of states): 48 to 58 s each on 16 vCPUs (AMD EPYC).", "Of these, the runs added for the analysis of the shells (methods run: r²SCAN) used 13 vCPU-minutes.", "Of these, the runs added for the analysis of the band edges (methods run: r²SCAN) used 15 vCPU-minutes.", "A calculation may also rest on runs that weren't added for it."]}}